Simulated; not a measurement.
{"formula": "Ag2Zn2Ga3", "space_group": "C2/m", "property": "Bader charges", "method": {"name": "r²SCAN, with Bader's analysis of the density", "program": "our DFT code", "known_error": "In our tests on over 100 crystals, our DFT code's and VASP's mean charges of an element differed by 0.01 e in the median, and by about 0.3 e at most, in perchlorates, where our DFT code's match a calculation with all the electrons."}, "notes": ["Sites are numbered by element in the order of the structure's list, and are given only where an element's atoms differ by 0.05 e or more.", "A Bader charge is not an oxidation state: in a salt it's usually smaller, and in an alloy it also counts how the atoms share the space.", "Our own script averages the atoms' charges, and gives any maximum of the density on a bond between two like atoms of a non-metal or metalloid to those atoms.", "Electrons between the atoms, as in an electride, count as an atom's unless the density has a maximum there."], "structure": {"cell": {"a": 8.588, "b": 3.92, "c": 6.948, "beta": 88.53}, "sites": [["Ag", "4i", 0.2889, 0, 0.8453], ["Zn", "4i", 0.418, 0, 0.2665], ["Ga", "2a", 0, 0, 0], ["Ga", "4i", 0.1423, 0, 0.4375]], "relaxed_in": "r²SCAN", "starting_structure": "a calculated one from the Alexandria database"}, "values": {"mean_charges_e": {"Ag": -0.27, "Zn": 0.17, "Ga": 0.06}, "charges_of_unlike_sites_e": {"Ga1": 0.12, "Ga2": 0.03}, "mean_basin_volumes_Å3": {"Ag": 18.5, "Zn": 14.7, "Ga": 16.8}}, "ground_state": {"method": "r²SCAN", "program": "our DFT code", "energy_above_hull_meV_per_atom": 100, "magnetic_order": "none"}, "run_times": {"this_property": ["Our DFT code, r²SCAN single point with Bader charges (7 atoms, 800 k-points): 15 s on 16 vCPUs (AMD EPYC)."]}}